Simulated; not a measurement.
{"formula": "CdHf(BO3)2", "space_group": "R-3", "property": "relaxed structure and formation energy", "method": {"name": "r²SCAN", "program": "dft", "known_error": "On oxides and halides in our tests, it missed measured formation enthalpies by 0.07 eV per atom and volumes by 1% on average. Its competing phases and elements may have used any of our builds. Put on one zero, their energies agreed within 0.13 meV per atom in nine of ten, but about one magnetic run in fifty ended in another state."}, "notes": ["A learned potential took the relaxation's first steps, and DFT finished it. No distortion of lower symmetry was looked for, except any that an order of spins or orbitals brings, so the crystal may be unstable against one.", "The values with spin–orbit coupling rest on a further run, with no atom moved. All the others leave it out.", "The hull is built from a list of measured and predicted phases of these elements, in the same method. Most of those were relaxed by a learned potential and then loosely by DFT, which in a few left the potential's cell as it was.", "In our tests the cohesive energies of 22 transition metals missed by 0.4 eV per atom on average, and a compound carries its elements' errors in proportion.", "Our list of phases has no other structure of this formula, so none was compared.", "The gap in r²SCAN is typically 20 to 30% too narrow, by our tests."], "structure": {"cell": {"a": 4.899, "c": 15.693}, "sites": [["Cd", "3a", 0, 0, 0], ["Hf", "3b", 0, 0, 0.5], ["B", "6c", 0, 0, 0.2455], ["O", "18f", 0.0291, 0.2942, 0.2451]], "relaxed_in": "r²SCAN", "before_relaxation": {"source": "a guess, made by putting other elements into another crystal's structure, and relaxing or resizing it with learned potentials", "space_group": "R-3", "cell": {"a": 4.887, "c": 15.82}, "sites": [["Cd", "3a", 0, 0, 0], ["Hf", "3b", 0, 0, 0.5], ["B", "6c", 0, 0, 0.2453], ["O", "18f", 0.0295, 0.2949, 0.2451]]}}, "values": {"formation_energy_eV_per_atom": -2.736, "energy_above_hull_meV_per_atom": 0, "cohesive_energy_eV_per_atom": 6.42, "band_gap_eV": 4.57, "gap_is_direct": false, "least_direct_gap_eV": 5.16, "density_g_per_cm3": 6.24, "volume_Å3_per_atom": 10.87, "magnetic_order": "none", "formation_energy_with_spin_orbit_eV_per_atom": -2.734, "band_gap_with_spin_orbit_eV": 4.56, "least_direct_gap_with_spin_orbit_eV": 5.15, "dimensions_of_bonding": 3, "is_polar": false, "nearest_neighbours_Å": {"B–O": 1.38, "Hf–O": 2.08, "Cd–O": 2.33}, "neighbours": {"Cd": "6 O at 2.33 Å [CdO₆ octahedron]", "Hf": "6 O at 2.08 Å [HfO₆ octahedron]", "B": "3 O at 1.38 Å", "O": "1 B at 1.38 Å, 1 Hf at 2.08 Å and 1 Cd at 2.33 Å"}, "shortest_distances_of_other_pairs_Å": {"Cd–Hf": 3.85}, "lowest_mixture_of_other_formulas": [{"formula": "CdB4O7", "space_group": "Pbca", "share_of_atoms": 0.4, "formation_energy_eV_per_atom": -2.412, "structure_is_from": "the Materials Project"}, {"formula": "HfO2", "space_group": "P2_1/c", "share_of_atoms": 0.3, "formation_energy_eV_per_atom": -3.802, "structure_is_from": "the Materials Project"}, {"formula": "Cd2B2O5", "space_group": "P-1", "share_of_atoms": 0.3, "formation_energy_eV_per_atom": -2.055, "structure_is_from": "the Materials Project"}], "energy_above_that_mixture_meV_per_atom": -14}, "notes_on_the_results": {"notes": ["Through its 6 O, Cd shares corners with 6 Hf and 6 B. Through its 6 O, Hf shares corners with 6 Cd and 6 B. Through its 3 O, B shares corners with 3 Cd and 3 Hf.", "The formation energy is relative to hcp Cd, hcp Hf, α-rhombohedral B and O₂ molecules.", "The relaxed crystal is itself among the listed phases, one built by analogy with a form of CaHfB₂O₆.", "No moments survive from a start with parallel spins.", "The band gap is indirect, from the zone-boundary point k = (0.5, 0, 0.5) to Γ. The least direct gap lies at Γ. Here k is in the reciprocal axes of the conventional cell."]}, "run_times": {"relaxation_and_ground_state": ["The learned potential PET-MAD, first guess at the structure, which DFT may not use (10 atoms): 13 s on 4 vCPUs (AMD EPYC).", "r²SCAN single point, 3 runs (10 atoms): from 5 s (4×4×4 k-mesh) to 12 s (432 k-points) on 4 vCPUs (AMD EPYC), summing to 24 s.", "r²SCAN relaxation (10 atoms, 98 k-points, 6 steps): 11 s on 4 vCPUs (AMD EPYC).", "r²SCAN single point with band energies, 2 runs (10 atoms, 98 k-points): 7 s (bands at 31 k-points) and 12 s (bands at 139 k-points) on 4 vCPUs (AMD EPYC).", "r²SCAN+SOC single point with band energies (10 atoms, 4×4×4 k-mesh, bands at 10 k-points): 11 s on 4 vCPUs (AMD EPYC).", "Together these used 5.2 vCPU-minutes."]}}